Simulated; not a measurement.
{"formula": "Ag2Sn", "space_group": "I4/mmm", "property": "electric field gradients and quadrupole couplings", "method": {"name": "r²SCAN", "program": "dft", "known_error": "In our tests on 74 crystals, 83 quadrupole couplings of various elements lay typically 10% from the measured ones, and within 25% four times in five, though small ones can be far off."}, "notes": ["The gradients are for atoms at rest. Vzz is the tensor's principal value of largest size.", "Spin–orbit coupling is left out, which can move the gradients at and beside Sn. In our tests it moved some heavy elements' by next to nothing, and Bi's in Bi₂Se₃ by over half.", "The remaining notes are on the crystal's structure and ground state.", "r²SCAN puts grey tin, the reference for Sn, about 0.1 eV per atom too far below white tin, the metal (against the real difference in Mehl et al., arXiv:2010.07168). So a metal's formation energy can be about 0.1 eV too high for each Sn atom, as our fit to measured intermetallics also finds, with a wide scatter. That changes its energy above the hull only where elemental Sn is a competing phase."], "caution": "Some of these results are doubtful; see the notes after them.", "values": {"sites": {"Ag": {"Vzz_1e21_V_per_m2": -3.78, "asymmetry": 0.0, "Vzz_axis": "along c (along its bonds to Ag and Sn)"}, "Sn": {"Vzz_1e21_V_per_m2": -13.0, "asymmetry": 0.0}}}, "structure": {"cell": {"a": 3.693, "c": 8.771}, "sites": [["Ag", "4e", 0, 0, 0.3297], ["Sn", "2a", 0, 0, 0]], "relaxed_in": "r²SCAN", "starting_structure": "a calculated one from the Alexandria database"}, "ground_state": {"method": "r²SCAN", "program": "dft", "energy_above_hull_meV_per_atom": 83, "magnetic_order": "none"}, "notes_on_the_results": {"notes": ["By Löwdin's projections, Ag's d orbitals hold 9.83 electrons, and dxy + dx²−y² − (dxz + dyz)/2 − dz² is +0.01, with z along the axis of Vzz. These counts move charge from anions to cations, so they compare only between sites with like neighbours, and to about 0.03 electron. A positive imbalance makes Vzz more positive, but uneven p orbitals, which aren't counted, often outweigh it.", "At Sn, a coarser mesh of k-points may change the gradient by up to a quarter, or by 0.04 × 10²¹ V/m² where it is small."]}, "run_times": {"this_property": ["r²SCAN single point with electric field gradients (3 atoms, 16,200 k-points): 13 s on 16 vCPUs (AMD EPYC).", "r²SCAN single point with electric field gradients (3 atoms, 6,912 k-points): 17 s on 4 vCPUs (AMD EPYC).", "r²SCAN single point (3 atoms, 3,888 k-points): 12 s on 4 vCPUs (AMD EPYC).", "Together these used 5.4 vCPU-minutes."]}}